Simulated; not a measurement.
{"material": "amorphous SiO₂/largely crystalline HfO₂ with an oxide layer of 75% Ge and 25% Sc", "family": "dipole layers between amorphous silica and largely crystalline hafnia", "design": {"dopant": "Ge", "codopant": "Sc", "share": 25}, "added_cations_1e14_per_cm2": {"Ge": 5.44, "Sc": 1.81}, "method": "Learned potentials made this structure. NEP89 quenched the two films, and PET-MAD relaxed them, and then, with every mass set to 25 u, melted the middle of the stack at 5000 K, held it at 3200 K for 4.5 ps, cooled it to 1400 K in 9 ps and then to 100 K, and relaxed it. r²SCAN at 500 eV (PAW, Γ point, dipole correction) then relaxed it for up to 12 steps, towards 0.12 eV/Å. Atoms tagged 0 stayed where the potentials put them, and those tagged 2 moved as one body. The undoped stacks' and crystalline oxides' values were calculated beforehand in the DFT code, with the same PAW files. A threshold shift is the vacuum step of a blank, which is the same stack with a layer of HfO₂, less this stack's.", "check_against_measurements": "This method missed its check: for six elements, differences between mean shifts were 0.32 V off, where 0.25 was allowed and predicting no change gives 0.44. That supports a large change's direction, and not its size. The other quantities are unchecked. No measured shift was compared for Ge. Measured with Sc alone, in other stacks: −0.05 V for a whole film of its oxide, with fixed charge taken out (Adachi et al., ECS Transactions 11(4), 157, 2007).", "limits": "There is no silicon channel, gate metal or fixed charge, and the layer was put at the interface by hand. The potentials have no explicit long-range electrostatics. PET-MAD's energies favour large dipoles more than r²SCAN's do, so it probably exaggerates differences between layers. The slab's free faces can set its gap. The melt's height is fixed by an assumed volume for each oxide, which the added thickness mostly repeats.", "note": "This is one small glass. Its step scatters from glass to glass by 0.6 to 1.2 V, depending on the layer, so only the mean of many is a prediction. A state's shares are as the DFT code divides it among the atoms, and another division would give other shares.", "zero_of_the_shifts": "The blank only adds HfO₂ to HfO₂, which should shift nothing, yet its vacuum step lies 0.26 ± 0.05 V from that of the stack with no layer, for an unknown cause. So the zero of these shifts is unsure by about that much, and those from the blank were mostly more negative than the measured ones. This layer's mean shift is negative from the blank and positive from the stack with no layer, so the calculation doesn't show which way it moves a threshold.", "threshold_shift_of_all_cells_V": {"mean": -0.176, "standard_error": 0.079, "cells": 125, "mean_from_the_stack_with_no_layer": 0.093}, "r2SCAN": {"vacuum_step_hafnia_less_silica_eV": -2.305, "slab_gap_eV": 3.121, "highest_filled_state_shares": {"O": 0.94, "Si": 0.02, "Hf": 0.0, "Sc": 0.04, "Ge": 0.0}, "lowest_empty_state_shares": {"O": 0.54, "Si": 0.03, "Hf": 0.21, "Sc": 0.04, "Ge": 0.18}, "threshold_shift_V": 0.615, "largest_force_left_eV_per_angstrom": 0.076, "dopants": {"Ge": {"effective_coordination_number": 4.16, "oxygen_bond_angstrom": 1.778, "share_of_its_oxygens_on_Si": 0.17, "share_of_its_oxygens_on_Hf": 0.74}, "Sc": {"effective_coordination_number": 4.51, "oxygen_bond_angstrom": 2.046, "share_of_its_oxygens_on_Si": 0.5, "share_of_its_oxygens_on_Hf": 0.6}}, "Si_O_Si_bridges": 43, "oxygens_on_one_Si": 10, "O_O_bonds": 0}, "structure_from_the_learned_potentials": {"cell_angstrom": [10.5, 10.5, 29.0], "elements": "O O O O O O O O O Si O O Si Si O Si Si Si O O O O O O O Si O O O O O Si O O O O O O O O O O Si Si Si O Si O O O Si O O O Si Si O O Si Si Si O Si O Si Si O O Si O Si Si O Hf O O O O O O O Hf Hf O O O Hf Hf O Hf O O O Hf Hf O Hf O O O Hf O O O O O O Hf O O O O Hf O O Hf O Hf Hf O O O O Hf O Hf O O O O O Hf O Hf Hf O Hf Hf O Hf O Hf O O Sc Ge O O O O Ge Ge O O O Ge O O Sc O O O O Ge O O Ge", "tags": "10010001001010111010110111011000110111100011001000000010111011111011000022212112122111212112221111111212121121222111112212211211122222122122212211111111111111111111111", "positions_angstrom": [[2.521, 2.579, 10.176], [7.977, 2.748, 6.881], [0.426, 9.484, 7.463], [3.474, 9.588, 12.748], [2.584, 2.646, 5.754], [4.185, 0.449, 6.215], [9.515, 9.741, 5.277], [1.684, 5.909, 9.893], [2.039, 4.202, 7.78], [7.746, 1.691, 8.077], [3.484, 1.069, 14.67], [6.371, 1.012, 7.62], [2.306, 1.124, 9.516], [0.568, 9.525, 5.837], [9.29, 8.669, 17.652], [5.349, 5.106, 9.76], [1.358, 6.764, 11.203], [9.56, 9.828, 8.251], [5.934, 10.285, 10.444], [1.297, 8.131, 5.34], [8.64, 6.014, 10.151], [3.584, 0.197, 9.741], [8.597, 4.931, 5.64], [10.086, 10.039, 12.375], [7.525, 2.177, 9.579], [3.484, 3.154, 11.369], [0.085, 3.268, 6.252], [5.739, 0.166, 13.217], [5.992, 6.282, 10.788], [8.351, 9.051, 7.496], [9.152, 0.88, 8.081], [5.559, 10.349, 6.873], [7.826, 6.306, 12.882], [9.651, 2.873, 11.102], [2.138, 6.81, 7.515], [1.084, 0.37, 10.27], [9.482, 9.47, 9.817], [7.438, 3.666, 11.793], [0.445, 5.801, 12.122], [9.245, 4.48, 8.224], [2.243, 1.184, 7.906], [7.773, 6.522, 7.591], [0.16, 9.705, 10.904], [3.88, 8.119, 12.115], [9.147, 3.828, 6.715], [1.614, 5.299, 5.457], [8.106, 2.388, 11.084], [8.038, 7.598, 5.254], [1.598, 0.23, 5.504], [6.657, 4.666, 8.85], [1.607, 3.85, 6.262], [4.051, 5.562, 8.773], [10.165, 6.702, 6.62], [6.602, 9.758, 5.733], [6.726, 10.217, 11.816], [1.216, 6.734, 6.18], [2.759, 4.194, 12.343], [5.18, 7.471, 12.877], [4.719, 9.603, 9.631], [2.69, 1.112, 6.336], [6.598, 7.117, 12.074], [2.665, 7.018, 12.218], [10.029, 0.143, 13.886], [4.198, 8.331, 10.52], [4.038, 0.56, 13.207], [8.066, 5.465, 8.771], [4.752, 3.881, 10.646], [7.781, 0.917, 11.827], [8.619, 6.443, 6.218], [5.19, 9.317, 8.105], [2.451, 5.576, 8.528], [8.099, 9.102, 5.884], [5.614, 3.887, 21.929], [4.144, 7.388, 23.316], [2.848, 2.14, 23.691], [3.778, 6.636, 17.76], [5.291, 9.137, 23.742], [2.947, 6.351, 14.921], [1.73, 5.563, 20.08], [8.143, 3.889, 21.739], [7.142, 9.835, 15.965], [6.73, 5.637, 22.22], [1.48, 2.14, 22.216], [1.573, 10.254, 18.109], [8.239, 4.578, 15.016], [6.867, 0.23, 18.348], [1.481, 9.139, 22.214], [8.313, 4.155, 19.525], [0.042, 2.137, 23.743], [3.035, 0.228, 19.465], [10.5, 6.004, 14.608], [2.849, 9.142, 23.689], [2.847, 5.643, 23.69], [4.144, 0.387, 23.319], [6.576, 4.024, 15.778], [4.24, 1.992, 19.904], [3.227, 3.802, 19.613], [9.965, 3.654, 18.492], [9.413, 5.944, 19.387], [4.262, 5.635, 19.944], [6.898, 1.118, 14.812], [2.894, 7.389, 21.732], [4.213, 8.933, 19.26], [5.289, 5.636, 23.741], [9.664, 9.087, 19.938], [8.098, 5.64, 23.695], [7.243, 2.259, 19.929], [5.715, 1.964, 18.443], [0.364, 3.89, 21.93], [6.969, 5.721, 20.073], [0.365, 7.39, 21.928], [0.042, 9.139, 23.742], [9.395, 7.389, 23.322], [7.209, 4.396, 17.882], [8.757, 1.085, 14.283], [5.601, 5.677, 18.414], [1.217, 7.437, 18.308], [5.547, 9.277, 17.698], [4.143, 3.886, 23.32], [8.144, 0.389, 21.737], [1.691, 2.019, 19.834], [8.1, 2.141, 23.696], [8.145, 7.388, 21.737], [1.768, 5.242, 13.757], [6.682, 2.128, 16.602], [6.731, 2.139, 22.221], [1.808, 9.047, 20.177], [1.894, 3.843, 18.106], [4.666, 8.526, 16.058], [2.894, 0.389, 21.733], [5.616, 0.389, 21.929], [9.396, 0.387, 23.32], [0.365, 0.389, 21.925], [1.479, 5.64, 22.216], [2.944, 7.299, 19.591], [5.29, 2.138, 23.746], [6.732, 9.138, 22.219], [8.349, 0.292, 19.669], [5.618, 7.388, 21.928], [9.394, 3.888, 23.323], [8.1, 9.141, 23.694], [8.157, 7.556, 19.572], [2.891, 3.889, 21.735], [0.041, 5.639, 23.744], [9.097, 4.759, 11.568], [8.787, 6.132, 14.471], [3.922, 1.768, 12.163], [9.828, 1.147, 18.751], [4.746, 3.783, 18.155], [0.91, 8.273, 10.922], [4.132, 6.879, 16.017], [8.629, 8.874, 16.017], [6.085, 2.839, 14.308], [9.899, 9.383, 14.932], [4.374, 0.529, 17.834], [1.887, 1.882, 15.117], [7.212, 8.67, 11.973], [1.804, 3.57, 14.783], [0.621, 5.436, 18.43], [5.47, 5.685, 16.151], [8.049, 7.311, 15.51], [6.611, 7.523, 18.167], [1.086, 1.72, 16.664], [0.665, 2.297, 18.293], [0.921, 0.93, 14.025], [7.083, 9.139, 20.199], [0.472, 9.028, 18.696]]}, "structure_after_r2SCAN": {"cell_angstrom": [10.5, 10.5, 29.0], "elements": "O O O O O O O O O Si O O Si Si O Si Si Si O O O O O O O Si O O O O O Si O O O O O O O O O O Si Si Si O Si O O O Si O O O Si Si O O Si Si Si O Si O Si Si O O Si O Si Si O Hf O O O O O O O Hf Hf O O O Hf Hf O Hf O O O Hf Hf O Hf O O O Hf O O O O O O Hf O O O O Hf O O Hf O Hf Hf O O O O Hf O Hf O O O O O Hf O Hf Hf O Hf Hf O Hf O Hf O O Sc Ge O O O O Ge Ge O O O Ge O O Sc O O O O Ge O O Ge", "tags": "10010001001010111010110111011000110111100011001000000010111011111011000022212112122111212112221111111212121121222111112212211211122222122122212211111111111111111111111", "positions_angstrom": [[2.538, 2.494, 10.196], [7.977, 2.748, 6.881], [0.426, 9.484, 7.463], [3.517, 9.491, 12.72], [2.584, 2.646, 5.754], [4.185, 0.449, 6.215], [9.515, 9.741, 5.277], [1.681, 5.843, 9.898], [2.039, 4.202, 7.78], [7.746, 1.691, 8.077], [3.661, 0.972, 14.624], [6.371, 1.012, 7.62], [2.314, 1.062, 9.5], [0.568, 9.525, 5.837], [9.593, 8.578, 17.515], [5.344, 5.069, 9.744], [1.397, 6.696, 11.213], [9.56, 9.828, 8.251], [5.965, 10.247, 10.411], [1.297, 8.131, 5.34], [8.644, 5.989, 10.161], [3.576, 0.118, 9.75], [8.597, 4.931, 5.64], [10.144, 9.971, 12.316], [7.508, 2.115, 9.601], [3.557, 3.044, 11.335], [0.085, 3.268, 6.252], [5.804, -0.016, 13.158], [5.996, 6.2, 10.805], [8.351, 9.051, 7.496], [9.152, 0.88, 8.081], [5.559, 10.349, 6.873], [7.916, 6.242, 12.859], [9.681, 2.76, 11.07], [2.138, 6.81, 7.515], [1.085, 0.292, 10.21], [9.482, 9.407, 9.803], [7.495, 3.624, 11.774], [0.501, 5.714, 12.132], [9.245, 4.48, 8.224], [2.243, 1.184, 7.906], [7.773, 6.522, 7.591], [0.192, 9.621, 10.848], [3.955, 8.032, 12.094], [9.147, 3.828, 6.715], [1.614, 5.299, 5.457], [8.127, 2.318, 11.085], [8.038, 7.598, 5.254], [1.598, 0.23, 5.504], [6.657, 4.666, 8.85], [1.607, 3.85, 6.262], [4.051, 5.562, 8.773], [10.165, 6.702, 6.62], [6.602, 9.758, 5.733], [6.776, 10.113, 11.756], [1.216, 6.734, 6.18], [2.846, 4.074, 12.329], [5.261, 7.406, 12.87], [4.734, 9.558, 9.626], [2.69, 1.112, 6.336], [6.673, 7.028, 12.049], [2.738, 6.928, 12.183], [10.276, 0.104, 13.794], [4.268, 8.262, 10.506], [4.143, 0.447, 13.15], [8.066, 5.465, 8.771], [4.783, 3.802, 10.589], [7.787, 0.857, 11.886], [8.619, 6.443, 6.218], [5.19, 9.317, 8.105], [2.451, 5.576, 8.528], [8.099, 9.102, 5.884], [6.012, 3.572, 21.725], [4.542, 7.072, 23.112], [3.247, 1.825, 23.487], [4.091, 6.337, 17.59], [5.689, 8.822, 23.538], [3.156, 6.216, 14.833], [2.095, 5.256, 19.863], [8.542, 3.573, 21.535], [7.434, 9.66, 15.753], [7.129, 5.322, 22.016], [1.878, 1.825, 22.012], [1.953, 9.98, 17.926], [8.463, 4.408, 14.805], [7.252, -0.031, 18.148], [1.879, 8.824, 22.01], [8.66, 3.856, 19.313], [0.44, 1.822, 23.539], [3.42, -0.061, 19.271], [10.685, 5.899, 14.622], [3.248, 8.826, 23.485], [3.246, 5.328, 23.486], [4.542, 0.072, 23.115], [6.823, 3.787, 15.585], [4.617, 1.719, 19.717], [3.597, 3.52, 19.409], [10.325, 3.368, 18.33], [9.755, 5.652, 19.112], [4.633, 5.353, 19.764], [7.141, 0.924, 14.6], [3.292, 7.074, 21.528], [4.575, 8.632, 19.085], [5.687, 5.321, 23.538], [10.043, 8.755, 19.795], [8.496, 5.325, 23.492], [7.615, 1.962, 19.739], [6.085, 1.686, 18.253], [0.762, 3.574, 21.726], [7.337, 5.412, 19.882], [0.763, 7.074, 21.725], [0.44, 8.824, 23.538], [9.793, 7.073, 23.118], [7.543, 4.1, 17.686], [9.035, 1.039, 14.247], [5.947, 5.398, 18.233], [1.533, 7.163, 18.114], [5.93, 8.998, 17.551], [4.541, 3.571, 23.116], [8.542, 0.073, 21.533], [2.074, 1.734, 19.664], [8.498, 1.825, 23.493], [8.544, 7.072, 21.534], [1.909, 5.137, 13.735], [6.948, 1.881, 16.388], [7.13, 1.824, 22.018], [2.177, 8.754, 19.977], [2.254, 3.526, 17.91], [5.005, 8.279, 15.932], [3.292, 0.074, 21.529], [6.014, 0.074, 21.726], [9.795, 0.072, 23.116], [0.763, 0.073, 21.722], [1.877, 5.325, 22.012], [3.286, 7.012, 19.39], [5.689, 1.822, 23.542], [7.13, 8.823, 22.015], [8.727, -0.029, 19.468], [6.016, 7.072, 21.725], [9.792, 3.573, 23.119], [8.498, 8.826, 23.491], [8.526, 7.252, 19.375], [3.29, 3.574, 21.531], [0.439, 5.324, 23.54], [9.175, 4.666, 11.508], [8.974, 6.01, 14.381], [4.038, 1.666, 12.117], [10.229, 0.867, 18.675], [5.09, 3.508, 17.949], [0.942, 8.193, 10.913], [4.43, 6.657, 15.859], [8.956, 8.771, 15.865], [6.292, 2.636, 14.127], [10.247, 9.334, 14.843], [4.755, 0.238, 17.672], [2.086, 1.785, 15.001], [7.283, 8.575, 11.883], [1.992, 3.498, 14.824], [0.979, 5.142, 18.198], [5.752, 5.454, 15.942], [8.337, 7.195, 15.456], [6.96, 7.22, 17.987], [1.26, 1.447, 16.493], [1.017, 2.015, 18.145], [1.155, 0.928, 13.793], [7.43, 8.83, 19.985], [0.823, 8.767, 18.511]]}, "run_times": ["melt and quench of 2 cells with the learned potential PET-MAD, 64 runs (167 atoms): 2,068 to 11,118 s each on 4 vCPUs (AMD EPYC, Intel Xeon).", "r²SCAN relaxation, 128 runs (167 atoms): 99 to 1,210 s each on 16 vCPUs (AMD EPYC, Intel Xeon).", "HSE06 single point, 4 runs (167 atoms): 429 to 736 s each on 16 vCPUs (AMD EPYC)."]}